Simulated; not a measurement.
{"formula": "BiScF6", "space_group": "R-3", "property": "orbital make-up of the electronic states", "method": {"name": "r²SCAN, with Löwdin's projections of the states", "program": "our DFT code", "known_error": "In our tests on 61 crystals, our DFT code and VASP agreed within 0.05 eV on a centre and 1 point on a share nine times in ten, but another choice of orbitals often changes a share by 10 to 60% of itself, and typically moves a centre by 0.1 eV, or by 0.3 for an early metal's d and 0.7 for a metal's p."}, "notes": ["Our DFT code projects the states on free atoms' orbitals, made orthogonal by Löwdin's method, and our own script averages over energy, so counts and shares are approximate.", "A shell's centre is the mean energy of the middle 80% of its filled states, over all its element's atoms, and its marks are the means around their 10% and 90% points. Its count includes its share of the bonds, so a formally empty shell has one too.", "What a shell has below the lowest energy that is counted, as in the 2s bands of N, O and F, is left out, so its count can be short.", "Energies are from the valence-band top, and states are counted down to −12 eV, or −17 for Bi 6s. A shell may have gaps between its marks, so its centre is a mean and needn't be a level. Weight in a distant band can pull a mark far out, and the centre too.", "The shares of the highest filled and the lowest empty state are means over any states that are degenerate with them. Those within 0.3 eV can differ, since a flatter band nearby can outweigh that state.", "The rest of the states lies in shells that aren't named, such as most elements' outer s, or in no orbital, as between the atoms. Most metals' empty p shells aren't projected on, so their neighbours' counts and shares take in part of that weight.", "The d shell of Sc is wide enough to take in part of the neighbours' states, so its weight in the filled states can be too high.", "These states are calculated without spin–orbit coupling, which would split Bi 6p.", "The remaining notes are on the crystal's structure and ground state.", "Without spin–orbit coupling, the gap in r²SCAN of a compound of Pb, Bi or Po can be far wider than the real one, as it is in PbTe and Bi₂Te₃.", "With spin–orbit coupling a gap in r²SCAN is usually too narrow, so it needn't be nearer the real one than the gap without."], "values": {"filled_shells": {"Bi 6s": {"electrons_per_atom": 1.9, "centre_eV": -6.75, "lower_mark_eV": -8.7, "upper_mark_eV": -0.3}, "Bi 6p": {"electrons_per_atom": 0.9, "centre_eV": -4.07, "lower_mark_eV": -4.4, "upper_mark_eV": -2.9}, "Sc 3d": {"electrons_per_atom": 1.0, "centre_eV": -3.19, "lower_mark_eV": -4.3, "upper_mark_eV": -1.9}, "F 2p": {"electrons_per_atom": 5.6, "centre_eV": -2.54, "lower_mark_eV": -4.1, "upper_mark_eV": -1.6}}, "shares_within_0.3_eV_of_the_valence_band_top_percent": {"F 2p": 70, "Bi 6s": 26, "Sc 3d": 2, "the rest": 3}, "shares_within_0.3_eV_of_the_conduction_band_bottom_percent": {"Sc 3d": 45, "Bi 6p": 41, "F 2p": 5, "the rest": 9}, "shares_of_the_highest_filled_state_percent": {"F 2p": 72, "Bi 6s": 27, "the rest": 2}, "shares_of_the_lowest_empty_state_percent": {"Bi 6p": 53, "Sc 3d": 31, "F 2p": 4, "the rest": 12}}, "structure": {"cell": {"a": 5.719, "c": 14.936}, "sites": [["Bi", "3a", 0, 0, 0], ["Sc", "3b", 0, 0, 0.5], ["F", "18f", 0.0215, 0.4123, 0.2451]], "relaxed_in": "r²SCAN", "starting_structure": "a calculated one from the Alexandria database"}, "ground_state": {"method": "r²SCAN", "program": "our DFT code", "energy_above_hull_meV_per_atom": 60, "magnetic_order": "none"}, "run_times": {"this_property": ["Our DFT code, r²SCAN single point with density of states (8 atoms, 6×6×6 k-mesh, 12×12×12 k-mesh for the density of states): 10 s on 16 vCPUs (AMD EPYC)."]}}